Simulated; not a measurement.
{"formula": "KNaTe", "space_group": "Pnma", "property": "Seebeck coefficient against doping and temperature", "of": {"carriers": "holes"}, "method": {"name": "Boltzmann equation at a constant relaxation time, on r²SCAN's bands with spin–orbit coupling and without rVV10", "program": "The DFT code and BoltzTraP2 26.3.1", "known_error": "In our only tests with gaps over 1 eV in r²SCAN, on three oxides and TiCoSb, whose gaps reach 2.2 eV, it fell short of all 14 measured coefficients, typically by a third. Our checks add no k-points between the lines that a note describes, so a value can occasionally be off by several times what they show, above all where many bands cross near an edge, as in a supercell."}, "notes": ["Each mass is that of one parabolic band with as many holes and the same conductivity or Seebeck coefficient.", "The values without an axis are for grains of all orientations side by side.", "While one sign of carrier conducts, the coefficient depends on how the relaxation time changes with energy, and not on its length. The second set of values has scattering in proportion to the density of states, which in doped crystals missed measurements by more, nearly always falling short, and sometimes had the wrong sign.", "The highest power factor is sought among the dopings of 10¹⁷ to 10²¹ per cm³ that give the coefficient the carriers' own sign, and leave the Fermi level within 0.5 eV of the gap.", "Doping only moves the Fermi level in the static crystal's bands, which is crude at 10²¹ per cm³. Phonon drag and polarons are left out, and whether the crystal can be so doped or so heated isn't calculated.", "The remaining notes are on the crystal's structure and ground state.", "The gap in r²SCAN+rVV10 is typically 20 to 30% too narrow, by our tests.", "With spin–orbit coupling a gap in r²SCAN+rVV10 is usually too narrow, so it needn't be nearer the real one than the gap without."], "structure": {"cell": {"a": 8.497, "b": 5.112, "c": 9.17}, "sites": [["K", "4c", 0.0104, 0.25, 0.1895], ["Na", "4c", 0.1479, 0.25, 0.5753], ["Te", "4c", 0.2773, 0.25, 0.8959]], "relaxed_in": "r²SCAN+rVV10", "starting_structure": "a measured one from the Crystallography Open Database"}, "values": {"net_doping_per_cm3": [1e+18, 1e+19, 1e+20, 1e+21], "seebeck_coefficient_microvolt_per_K": {"300 K": [542, 348, 181, 63], "600 K": [665, 468, 276, 109], "900 K": [723, 524, 328, 145]}, "seebeck_coefficient_with_scattering_by_density_of_states_microvolt_per_K": {"300 K": [446, 253, 95, 22], "600 K": [571, 374, 188, 49], "900 K": [640, 443, 249, 79]}, "seebeck_coefficient_by_axis_microvolt_per_K": {"a": {"300 K": [516, 322, 154, 52], "600 K": [636, 438, 248, 86], "900 K": [694, 496, 300, 118]}, "b": {"300 K": [570, 376, 208, 78], "600 K": [697, 499, 306, 133], "900 K": [751, 553, 356, 169]}, "c": {"300 K": [570, 376, 201, 58], "600 K": [676, 478, 284, 107], "900 K": [725, 527, 330, 142]}}, "conductivity_over_relaxation_time_1e18_per_ohm_m_s": {"300 K": [0.019, 0.19, 1.7, 13], "600 K": [0.014, 0.14, 1.4, 11], "900 K": [0.011, 0.11, 1.1, 9.0]}, "conductivity_over_relaxation_time_by_axis_1e18_per_ohm_m_s": {"a": {"300 K": [0.03, 0.29, 2.4, 13], "600 K": [0.018, 0.18, 1.7, 11], "900 K": [0.012, 0.12, 1.2, 8.5]}, "b": {"300 K": [0.013, 0.13, 1.3, 13], "600 K": [0.013, 0.13, 1.3, 12], "900 K": [0.011, 0.11, 1.1, 10]}, "c": {"300 K": [0.014, 0.14, 1.4, 12], "600 K": [0.013, 0.13, 1.2, 10], "900 K": [0.01, 0.1, 0.98, 8.2]}}, "fermi_level_below_the_valence_band_top_eV": {"300 K": [-0.09, -0.03, 0.04, 0.17], "600 K": [-0.26, -0.14, -0.02, 0.15], "900 K": [-0.46, -0.28, -0.1, 0.11]}, "conductivity_mass_in_electron_masses": {"300 K": [1.5, 1.5, 1.7, 2.2], "600 K": [1.9, 2.0, 2.0, 2.6], "900 K": [2.5, 2.5, 2.6, 3.1]}, "seebeck_mass_in_electron_masses": {"300 K": [1.5, 1.5, 1.7, 2.1], "600 K": [1.9, 1.9, 2.0, 2.0], "900 K": [2.0, 2.0, 2.0, 1.9]}, "highest_power_factor_over_relaxation_time_1e10_W_per_m_K2_s": {"300 K": 6.8, "600 K": 15, "900 K": 20}, "doping_at_that_power_factor_per_cm3": {"300 K": 4e+20, "600 K": 5e+20, "900 K": 7e+20}, "seebeck_coefficient_at_that_power_factor_microvolt_per_K": {"300 K": 110, "600 K": 159, "900 K": 177}, "gap_of_these_bands_eV": 2.52}, "ground_state": {"method": "r²SCAN+rVV10", "program": "dft", "energy_above_hull_meV_per_atom": 0, "magnetic_order": "none"}, "notes_on_the_results": {"notes": ["The bands have a gap of 2.52 eV, against a gap of 2.72 eV without spin–orbit coupling.", "Within 0.3 eV of their top, the valence bands have maxima at Γ (one valley) and at Γ (one valley, 0.07 eV lower).", "The sums count the calculated bands' states within 1.2 eV of the band edges, with BoltzTraP2's limit on the Fermi function's argument (fd._FD_XMAX) set to 60. For the second set, our script finds the mean squared velocity at each energy in bins of 0.005 meV, on up to eight randomly shifted k-meshes.", "BoltzTraP2 interpolated the bands from 232 k-points that symmetry leaves distinct, and misses further points near the edges by about 2 meV. The crystal's lattice planes lie up to 9.2 Å apart, so each k-point near a band edge was put on a line of 12 across the zone, at right angles to those planes. As a check, the sums were repeated with lines of half as many, and with a Fourier series that is smoother from one line to the next, each time with other random shifts. That changes the given tables of Seebeck coefficients and conductivities by 2% or less, with a coefficient's size taken as at least 86 μV/K and at most 500.", "The remaining notes are on the crystal's structure and ground state.", "An estimate puts this formula's other structure higher. It rests on a stored DFT result in the DFT code's r²SCAN, shifted by a fit to the scale of the DFT code's r²SCAN+rVV10. Only the shift depends on a structure that a learned potential relaxed."]}, "run_times": {"this_property": ["r²SCAN single point, 2 runs (12 atoms): 5 s (24 k-points) and 12 s (90 k-points) on 4 vCPUs.", "r²SCAN single point with band energies (12 atoms, 24 k-points, bands at 54 k-points): 8 s on 16 vCPUs (AMD EPYC).", "r²SCAN single point with band energies (12 atoms, 24 k-points, bands at 4 k-points): 8 s on 4 vCPUs (Intel Xeon 6975P-C).", "r²SCAN+SOC single point with band energies, 3 runs (12 atoms, 24 k-points): from 17 s (bands at 24 k-points) to 21 s (bands at 41 k-points) on 16 vCPUs (AMD EPYC), summing to 55 s.", "r²SCAN+SOC single point with band energies (12 atoms, 24 k-points, bands at 164 k-points): 50 s on 16 vCPUs (Intel Xeon).", "BoltzTraP2, band interpolation and Boltzmann transport, 3 runs (12 atoms, 12 bands): from 10 s (168 irreducible k-points) to 12 s (232 irreducible k-points) on 4 vCPUs (AMD EPYC), summing to 33 s.", "BoltzTraP2, band interpolation and search for valleys (12 atoms, 12 bands, 74 irreducible k-points): 2 s on 4 vCPUs (AMD EPYC).", "Together these used 34 vCPU-minutes."]}}